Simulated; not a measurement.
{"formula": "AlPO4", "space_group": "C222_1", "property": "dielectric response", "method": {"name": "r²SCAN perturbation theory, at 0 K", "program": "dft", "known_error": "In our tests against measurements, in r²SCAN, electronic permittivities of main-group and closed-shell compounds were typically 4% too high (65 crystals), and static ones under 20 were 4% off (85, mostly measured at room temperature)."}, "notes": ["The indices and the reflectance, at normal incidence, hold well below the gap and above the vibrations, and the polarisability is by Clausius and Mossotti's relation. A single permittivity is a mean over directions, and the single index and the reflectance follow from the mean electronic permittivity. The principal indices are listed lowest first, and the birefringence is their spread.", "Tensors have x along a and y in the plane of a and b, and a Born tensor is that of the atom at its site's listed position, with a row for each direction of the field. An element's sites are numbered in the structure's order.", "The listed frequencies are harmonic, at Γ and transverse, with each degenerate set given once. Stability away from Γ wasn't calculated.", "The static permittivity is for a cell that keeps its shape, so it leaves out any part from a piezoelectric strain.", "The remaining notes are on the crystal's structure and ground state.", "The gap in r²SCAN is typically 20 to 30% too narrow, by our tests."], "caution": "The crystal's structure or ground state is in some doubt; see the notes after the results.", "values": {"static_permittivity": 3.8, "electronic_permittivity": 2.14, "ionic_permittivity": 1.66, "refractive_index": 1.46, "principal_refractive_indices": [1.463, 1.466, 1.466], "birefringence": 0.003, "reflectance_below_the_gap": 0.036, "electronic_polarisability_Å3_per_formula_unit": 5.82, "static_permittivity_tensor": [[3.86, 0, 0], [0, 3.85, 0], [0, 0, 3.7]], "electronic_permittivity_tensor": [[2.15, 0, 0], [0, 2.15, 0], [0, 0, 2.14]], "born_charges_e": [{"site": "Al", "mean": 2.86, "tensor": [[2.9, 0, 0], [0, 2.87, -0.21], [0, 0.41, 2.82]]}, {"site": "P", "mean": 3.52, "tensor": [[3.5, 0, -0.25], [0, 3.55, 0], [0.45, 0, 3.52]]}, {"site": "O1", "mean": -1.6, "tensor": [[-1.35, 0.55, 0.48], [0.5, -1.75, -0.64], [0.38, -0.73, -1.72]]}, {"site": "O2", "mean": -1.59, "tensor": [[-1.85, -0.62, -0.52], [-0.67, -1.46, -0.45], [-0.62, -0.38, -1.45]]}], "infrared_active_frequencies_cm-1": [47, 107, 128, 147, 186, 230, 351, 353, 374, 398, 443, 488, 491, 560, 617, 711, 717, 728, 739, 1109, 1111, 1111, 1112, 1143, 1227], "permittivity_that_each_adds": [0.0, 0.01, 0.04, 0.02, 0.0, 0.1, 0.01, 0.0, 0.15, 0.01, 0.33, 0.19, 0.2, 0.02, 0.02, 0.04, 0.01, 0.02, 0.01, 0.04, 0.15, 0.16, 0.12, 0.0, 0.01], "other_optical_frequencies_cm-1": [188, 277, 378, 387, 482, 715, 1106, 1119], "highest_polar_longitudinal_frequency_cm-1": 1259}, "measured": ["Measured on AlPO4 (P3221): electronic permittivity 2.32 (in the basal plane, optical value quoted from Weber's handbook).", "Measured on AlPO4 (P3221): electronic permittivity 2.35 (along c, optical value quoted from Weber's handbook).", "Measured on AlPO4 (berlinite, P3121): refractive index 1.524 (at 589 nm).", "Measured on AlPO4 (cristobalite type): refractive index 1.465 (at 589 nm).", "Measured on AlPO4 (phase not stated): static permittivity 3 (microwave dielectric ceramic)."], "structure": {"cell": {"a": 7.096, "b": 7.111, "c": 6.996}, "sites": [["Al", "4a", 0.1974, 0, 0], ["P", "4b", 0, 0.3043, 0.25], ["O", "8c", 0.0541, 0.1828, 0.0784], ["O", "8c", 0.1662, 0.4286, 0.3067]], "relaxed_in": "r²SCAN", "starting_structure": "a calculated one from the Materials Project"}, "ground_state": {"method": "r²SCAN", "program": "dft", "energy_above_hull_meV_per_atom": 8, "magnetic_order": "none"}, "notes_on_the_results": {"notes": ["Of the 1.66 that the ions add to the mean permittivity, 0.33 comes from the vibration at 443 cm⁻¹ (kinetic energy 52% O and 42% Al), 0.20 from that at 491 cm⁻¹ (81% O and 11% P) and 0.19 from that at 488 cm⁻¹ (61% O and 31% Al). The lowest vibration that adds 0.1 or more is at 374 cm⁻¹ (63% O and 37% Al), and adds 0.15. The polar vibrations' mean frequency, weighted by what each adds and taken over inverse squares, is 477 cm⁻¹. That leaves out those under 230 cm⁻¹, which together add only 0.06.", "The lowest optical vibration's kinetic energy is 97% O, and the highest one's 67% O and 33% P.", "The remaining notes are on the crystal's structure and ground state.", "The crystal lies 8 meV per atom above another structure of this formula, a measured one (COD 9010367) in space group P3_121."]}, "run_times": {"this_property": ["r²SCAN DFPT Γ-point phonons, permittivity and Born charges with their ground state (12 atoms, 72 k-points, further k-points of its own for the field's response): 13 s on 16 vCPUs (AMD EPYC)."]}}